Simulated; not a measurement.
{"material": "amorphous Zr₆₂Ta₂₄Hf₁₄ oxide", "nominal_atomic_percent": {"Hf": 4.49, "O": 67.95, "Ta": 7.69, "Zr": 19.87}, "how_its_cells_were_made": "The learned potential PET-MAD-S 1.6 cooled 6 melts of about 102 atoms (starting temperature 3900 to 4500 K) at 85 to 98 K/ps, with its pressure corrected to DFT's, to 45% of their starting temperature, and then to 300 K in a few ps. VASP, in r²SCAN+rVV10 without spin, then relaxed each glass's atoms and volume at 0 K. Springs kept the hot anions from pairing. So fast a quench leaves more disorder than a real glass has, and the composition may really crystallise or unmix.", "cell": "Number 4 of 6. One cell's values scatter about the glass's.", "atoms_in_the_cell": {"Hf": 5, "O": 70, "Ta": 8, "Zr": 20}, "structure": {"method": "A learned potential's quench, last relaxed in r²SCAN+rVV10 by our DFT code.", "cubic_cell_side_angstrom": 10.676, "positions_angstrom": {"Hf": [[8.56, 4.76, 7.69], [5.49, 10.65, 10.41], [8.39, 2.38, 4.94], [3.35, 3.91, 2.54], [6.19, 4.31, 10.14]], "O": [[3.71, 9.78, 8.91], [9.16, 0.93, 8.21], [5.13, 6.24, 6.99], [0.06, 6.3, 5.37], [4.78, 0.3, 4.5], [10.14, 1.59, 5.85], [10.43, 1.46, 10.33], [9.88, 6.39, 8.09], [3.98, 9.62, 0.79], [7.12, 3.28, 3.74], [8.67, 8.78, 8.74], [8.31, 7.01, 0.51], [2.33, 2.68, 1.22], [2.65, 6.49, 5.2], [0.01, 8.8, 10.17], [4.38, 1.13, 6.93], [7.2, 8.68, 2.31], [4.72, 7.09, 1.95], [7.39, 4.72, 1.14], [1.51, 7.05, 8.87], [7.24, 5.92, 3.57], [1.39, 8.26, 6.94], [2.55, 5.82, 2.15], [9.71, 9.09, 1.83], [4.08, 7.26, 9.01], [1.29, 10.65, 8.46], [9.83, 9.11, 6.67], [1.51, 2.96, 9.02], [10.44, 3.86, 7.3], [1.78, 10.01, 5.32], [1.43, 7.82, 3.27], [4.48, 4.23, 0.77], [9.27, 7.86, 4.17], [6.58, 0.69, 8.7], [3.81, 1.16, 10.22], [9.73, 5.93, 2.49], [7.47, 3.27, 8.77], [7.31, 1.11, 6.16], [9.5, 4.24, 9.7], [8.8, 2.64, 1.21], [0.08, 6.01, 0.18], [3.88, 8.74, 6.47], [7.46, 9.45, 5.07], [5.66, 6.29, 10.51], [2.16, 7.95, 0.6], [6.34, 8.75, 9.98], [10.27, 10.09, 4.19], [9.71, 4.1, 4.66], [3.8, 8.94, 3.55], [1.91, 1.66, 6.28], [6.39, 8.71, 7.26], [7.5, 3.6, 6.36], [4.87, 3.51, 8.79], [4.63, 2.44, 3.05], [6.38, 2.35, 0.19], [5.02, 3.48, 5.86], [4.48, 5.16, 3.73], [7.14, 5.84, 8.7], [10.58, 1.67, 3.12], [7.73, 0.12, 0.34], [8.03, 0.8, 3.38], [2.53, 5.03, 10.08], [5.64, 0.42, 1.79], [2.05, 5.06, 7.28], [2.31, 3.64, 4.38], [0.27, 3.82, 1.53], [7.95, 5.96, 6.0], [5.26, 7.26, 4.58], [1.66, 0.24, 1.31], [2.44, 1.19, 3.66]], "Ta": [[8.47, 9.56, 3.41], [5.94, 7.35, 8.61], [0.51, 1.91, 1.34], [10.57, 8.12, 8.29], [0.82, 0.86, 4.65], [9.4, 4.7, 0.93], [3.44, 7.01, 3.53], [9.02, 5.93, 4.37]], "Zr": [[6.78, 2.08, 2.2], [3.59, 6.49, 0.3], [0.33, 1.72, 7.92], [6.7, 6.71, 1.74], [3.28, 3.04, 10.01], [5.37, 9.12, 5.2], [3.79, 0.04, 2.54], [0.79, 5.07, 9.05], [2.92, 10.39, 7.19], [0.51, 8.37, 5.05], [5.9, 5.31, 5.25], [0.39, 7.52, 1.5], [8.5, 8.93, 0.07], [3.83, 2.06, 5.09], [1.03, 4.57, 5.63], [2.26, 9.84, 10.36], [6.08, 2.3, 7.41], [2.99, 6.9, 7.26], [8.02, 10.05, 7.15], [8.32, 1.73, 9.98]]}}, "density": {"method": "The volume that VASP's r²SCAN+rVV10 gave after the learned potential's quench.", "known_error": "It was 4% from the measured density (root mean square) in 45 oxide glasses and dense films.", "g_per_cm3": 7.21}, "thermal_conductivity": {"method": "Calculated by the harmonic theory of Allen and Feldman, in r²SCAN+rVV10 without spin, by our plane-wave PAW DFT code. That relaxed the cell's atoms again at its volume, to 0.003 eV/Å, and found its force constants by perturbation theory, at 500 eV and Γ. They were interpolated to 4×4×4 wavevectors, with the long-ranged forces of the Born charges. A mode's diffusivity sums its couplings to the others by the heat flux, and we gave that sum's delta function a Gaussian's standard deviation of 1.1 meV, which is four spacings of the lower half of the modes. The modes have Bose–Einstein statistics, and the structure is frozen at every temperature. Anharmonicity, the long free paths of sound waves, any electrons' heat and a film's interfaces are left out.", "known_error": "It usually reads low, and it failed its check on films. For about 55 bulk oxide glasses at room temperature, it gave a median 0.8 of the measured value, and 0.65 to 1.1 for eight in ten. About a quarter of those were measured as diffusivities, which we multiplied by our own heat capacities. For 19 oxide and nitride films the median was 0.8 too, but that range was 0.5 to 1.6, and it predicted the changes between one laboratory's films no better than assuming none. In–Zn and In–Ga–Zn oxides read 0.45 to 0.75, and no oxide of Hf or Zr could be checked. Other temperatures are nearly unchecked, and the cold values can be much lower still, as Si₃N₄'s was at 100 K.", "at_300_k_w_per_m_k": 1.04, "along_x_y_and_z_at_300_k_w_per_m_k": [1.01, 1.04, 1.07], "by_temperature_w_per_m_k": {"100 K": 0.486, "150 K": 0.696, "200 K": 0.851, "250 K": 0.962, "300 K": 1.04, "400 K": 1.14, "500 K": 1.19, "600 K": 1.22}}, "dielectric_response": {"method": "Perturbation theory in r²SCAN+rVV10 by our DFT code, on a shifted 2×2×2 mesh, with the ions' part from the harmonic modes at Γ. One soft mode can dominate that part in a cell.", "known_error": "These weren't themselves checked against measurements. In 356 oxide cells both constants were a median 2% above those of a method in VASP, whose static constant erred by about 25% against measured oxides. That one was 1.6 to 1.8 times too high for five of nine films with much La or Zr, and only 0.4 to 0.6 of the four highest measured constants, those of Nb₂O₅, SrTa₂O₆, LaLuO₃ and a bismuth borate.", "electronic_dielectric_constant": 4.93, "static_dielectric_constant": 27.7, "mean_born_charges_e": {"Hf": 5.42, "O": -2.6, "Ta": 6.19, "Zr": 5.27}}, "run_times": ["r²SCAN+rVV10 relaxation, perturbation theory with a field and Allen–Feldman sums in our DFT code (103 atoms): 655 s on 16 vCPUs (AMD EPYC)."]}